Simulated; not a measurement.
{"formula": "K3Ta(O2)4", "space_group": "I-42m", "property": "refractive index and optical absorption", "method": {"name": "r²SCAN by independent particles, moved to HSE06's gap, without excitons, local fields, phonons or spin–orbit coupling", "program": "dft", "known_error": "In our tests on 54 crystals with direct gaps over 1.2 eV, it missed the refractive index measured below the gap by 3% on average, while Abbe numbers were about a quarter too high, and absorption near the edge was often only half the measured."}, "notes": ["Local fields, which are strong in an O–O pair, would lower the index most along its bond, and can halve the birefringence.", "The onsets share the error of HSE06's gap. In our tests on 35 oxides of early transition metals to which it gave over 4 eV, HSE06's gap was always wider than the measured one, mostly an edge of absorption, by 1.0 eV on average.", "Coordinates of k are in the reciprocal axes of the conventional cell.", "The remaining notes are on the crystal's structure and ground state.", "In a wide-gap oxide of Ti, V, Nb, Ta, Mo or W, the gap in r²SCAN is typically 0 to 15% below the measured edge of absorption, by our tests."], "values": {"refractive_index_at_long_wavelengths": 1.67, "electronic_permittivity": 2.78, "refractive_index_at_589_nm": 1.68, "refractive_index_at_589_nm_by_polarisation": {"across c": 1.65, "along c": 1.76}, "birefringence_at_long_wavelengths": 0.105, "birefringence_at_589_nm": 0.109, "abbe_number": 55, "onset_of_direct_absorption_at_1_per_μm_eV": 5.79, "onset_above_band_gap_eV": 0.33, "onset_of_direct_absorption_at_10_per_μm_eV": 6.0, "direct_absorption_at_589_nm_per_μm": 0, "efficiency_of_an_ideal_solar_cell_0.5_μm_thick_by_direct_absorption_percent": 0.0}, "structure": {"cell": {"a": 6.811, "c": 7.763}, "sites": [["K", "2a", 0, 0, 0], ["K", "4d", 0, 0.5, 0.25], ["Ta", "2b", 0, 0, 0.5], ["O", "8i", 0.1399, 0.1399, 0.3095], ["O", "8i", 0.2127, 0.2127, 0.4796]], "relaxed_in": "r²SCAN", "starting_structure": "a calculated one from the Materials Project"}, "ground_state": {"method": "r²SCAN", "program": "dft", "energy_above_hull_meV_per_atom": 122, "magnetic_order": "none"}, "notes_on_the_results": {"notes": ["Every transition is moved up by 1.50 eV, which makes the least direct gap 5.60 eV, as in HSE06. The band gap in HSE06 is 5.46 eV, and without phonons nothing is absorbed between the two.", "The transition across r²SCAN's least direct gap, at a point near k = (0, 0, 0.76), is forbidden or nearly so: its Kane energy 2|p|²/m is under 0.01 eV. The first transition at that point whose mean Kane energy is 1 eV or more lies 3.02 eV higher.", "The polarisations' onsets lie close together: their spread, from where one reaches 1 per μm to where all do, is 0.03 eV.", "Up to 13 eV, the mean ε₂, smoothed, has 7 peaks, of which the lowest in energy and the most prominent are 0.80 at 6.1 eV, 2.0 at 8.5 eV, 5.5 at 10.3 eV and 4.6 at 11.7 eV."]}, "run_times": {"this_property": ["HSE06 single point with band energies (12 atoms, 3×3×3 k-mesh, bands at 6 k-points): 12 s on 16 vCPUs (AMD EPYC).", "r²SCAN single point with independent-particle optics, 2 runs (12 atoms, 5×5×5 k-mesh): 12 s (1 k-point for the optics, 27 empty bands) and 91 s (44 empty bands) on 4 vCPUs.", "Together these used 10 vCPU-minutes."]}}